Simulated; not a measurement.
{"material": "amorphous SiO₂/largely crystalline HfO₂ with an oxide layer of 75% Na and 25% Tb", "family": "dipole layers between amorphous silica and largely crystalline hafnia", "design": {"dopant": "Na", "codopant": "Tb", "share": 25}, "added_cations_1e14_per_cm2": {"Na": 5.44, "Tb": 1.81}, "method": "Learned potentials made this structure. NEP89 quenched the two films, and PET-MAD relaxed them, and then, with every mass set to 25 u, melted the middle of the stack at 5000 K, held it at 3200 K for 4.5 ps, cooled it to 1400 K in 9 ps and then to 100 K, and relaxed it. r²SCAN in our DFT code at 500 eV (PAW, Γ point, dipole correction) then relaxed it for up to 12 steps, towards 0.12 eV/Å. Atoms tagged 0 stayed where the potentials put them, and those tagged 2 moved as one body. The undoped stacks' and crystalline oxides' values were calculated beforehand in our DFT code, with the same PAW files. A threshold shift is the vacuum step of a blank, which is the same stack with a layer of HfO₂, less this stack's. The learned potential is poor for open 4f shells, so it melted Y in place of Tb, and only the DFT relaxation tells the two apart. There Tb is trivalent, with its 4f electrons held in the core, so their levels are left out of the gap.", "check_against_measurements": "This method missed its check: for six elements, differences between mean shifts were 0.32 V off, where 0.25 was allowed and predicting no change gives 0.44. That supports a large change's direction, and not its size. The other quantities are unchecked. No measured shift was compared for Na. No measured shift was compared for Tb.", "limits": "There is no silicon channel, gate metal or fixed charge, and the layer was put at the interface by hand. The potentials have no explicit long-range electrostatics. PET-MAD's energies favour large dipoles more than r²SCAN's do, so it probably exaggerates differences between layers. The slab's free faces can set its gap. The melt's height is fixed by an assumed volume for each oxide, which the added thickness mostly repeats.", "note": "This is one small glass. Its step scatters from glass to glass by 0.6 to 1.2 V, depending on the layer, so only the mean of many is a prediction. A state's shares are as our DFT code divides it among the atoms, and another division would give other shares.", "caution": "Some of these results are doubtful; see the notes after them.", "zero_of_the_shifts": "The blank only adds HfO₂ to HfO₂, which should shift nothing, yet its vacuum step lies 0.26 ± 0.05 V from that of the stack with no layer, for an unknown cause. So the zero of these shifts is unsure by about that much, and those from the blank were mostly more negative than the measured ones.", "threshold_shift_of_all_cells_V": {"mean": -1.317, "standard_error": 0.083, "cells": 126, "mean_from_the_stack_with_no_layer": -1.059}, "r2SCAN": {"vacuum_step_hafnia_less_silica_eV": -1.494, "slab_gap_eV": 3.928, "highest_filled_state_shares": {"O": 0.94, "Si": 0.04, "Hf": 0.0, "Tb": 0.0, "Na": 0.02}, "lowest_empty_state_shares": {"O": 0.4, "Si": 0.0, "Hf": 0.6, "Tb": 0.0, "Na": 0.0}, "threshold_shift_V": 0.077, "largest_force_left_eV_per_angstrom": 0.07, "dopants": {"Na": {"effective_coordination_number": 3.57, "oxygen_bond_angstrom": 2.357, "share_of_its_oxygens_on_Si": 0.71, "share_of_its_oxygens_on_Hf": 0.41}, "Tb": {"effective_coordination_number": 6.18, "oxygen_bond_angstrom": 2.325, "share_of_its_oxygens_on_Si": 0.45, "share_of_its_oxygens_on_Hf": 0.73}}, "Si_O_Si_bridges": 43, "oxygens_on_one_Si": 11, "O_O_bonds": 0}, "structure_from_the_learned_potentials": {"cell_angstrom": [10.5, 10.5, 29.0], "elements": "O O O O O O Si O O O O O Si Si O O Si O O Si O O Si Si O O O Si O Si Si O O O O O Si O O O Si O O Si Si Si O Si Si Si Si Si O O Si Si O O O O O Si O O Si O O O O O O O Hf O Hf Hf O Hf Hf Hf O Hf O O O O O O O Hf Hf O Hf Hf O O O O Hf O O O Hf O O O O Hf O O O O O Hf O O O Hf Hf Hf O Hf O O O Hf Hf O O O O O O O O O O Hf Hf O O O Hf O Tb O Na Tb O Na Na O O Na O O Na Na", "tags": "11011101000011110100001111110101011001101010001011111001111110011000000121112121222212212121211121221121211211122111211112222122112212222121112211111111111111", "positions_angstrom": [[9.646, 6.192, 12.492], [6.869, 1.464, 17.666], [5.738, 10.232, 6.574], [6.73, 0.946, 11.321], [3.406, 5.789, 14.58], [5.058, 2.439, 9.704], [6.43, 6.566, 7.802], [1.654, 6.859, 12.016], [1.25, 0.537, 7.687], [0.655, 1.933, 5.567], [3.642, 8.702, 7.012], [6.142, 5.999, 9.324], [5.643, 4.583, 12.268], [4.974, 6.588, 10.324], [10.058, 1.345, 9.393], [5.354, 7.686, 11.499], [0.728, 7.141, 8.203], [2.323, 2.056, 9.573], [9.621, 7.134, 5.656], [8.644, 1.46, 8.541], [10.139, 5.967, 7.96], [3.02, 0.403, 5.894], [4.601, 4.753, 15.052], [0.824, 2.848, 13.03], [7.746, 8.054, 12.2], [8.842, 3.304, 17.919], [10.22, 8.659, 11.893], [2.18, 4.685, 15.067], [0.461, 9.756, 5.461], [6.383, 7.39, 12.752], [0.999, 1.764, 8.724], [4.576, 5.283, 11.239], [2.16, 6.698, 7.551], [0.95, 7.58, 9.731], [6.602, 5.779, 12.867], [4.944, 6.432, 7.088], [1.363, 0.512, 6.07], [7.684, 2.482, 9.36], [9.226, 8.073, 14.364], [7.773, 0.113, 8.315], [3.816, 1.413, 9.676], [8.379, 9.39, 6.145], [0.943, 4.18, 12.019], [7.14, 9.61, 7.202], [4.124, 10.233, 6.951], [3.674, 7.267, 7.723], [5.041, 3.972, 13.657], [10.28, 2.947, 6.551], [1.117, 8.18, 11.211], [9.217, 7.762, 12.771], [2.589, 0.294, 12.197], [6.941, 1.116, 15.967], [0.968, 5.656, 14.191], [0.056, 8.493, 7.608], [9.87, 8.713, 6.155], [6.513, 2.248, 10.475], [1.485, 1.504, 12.35], [2.03, 9.48, 11.365], [6.588, 3.532, 11.533], [1.622, 8.995, 15.923], [1.814, 3.254, 14.302], [9.252, 5.818, 6.604], [8.962, 2.128, 7.089], [6.018, 8.027, 14.181], [0.7, 5.67, 12.589], [9.746, 4.379, 5.96], [3.961, 7.389, 9.318], [6.796, 8.162, 7.865], [7.65, 5.815, 7.01], [4.055, 0.388, 8.445], [0.745, 3.134, 7.867], [3.777, 0.73, 11.135], [5.221, 6.495, 22.009], [1.997, 3.475, 18.581], [5.14, 10.459, 18.012], [8.814, 5.385, 18.115], [5.22, 2.611, 23.482], [6.987, 8.108, 19.448], [3.47, 3.907, 23.112], [1.693, 10.108, 17.495], [1.721, 2.612, 23.484], [6.972, 9.158, 23.109], [10.471, 0.129, 21.723], [6.97, 2.658, 21.528], [7.175, 2.344, 15.027], [5.223, 7.864, 23.48], [5.22, 10.304, 23.534], [8.273, 0.126, 16.01], [3.469, 2.657, 21.527], [1.648, 5.403, 18.384], [3.471, 9.158, 23.109], [8.718, 9.32, 19.688], [6.968, 3.908, 23.112], [0.038, 2.625, 19.252], [3.505, 6.301, 18.051], [4.912, 3.632, 18.742], [3.471, 0.13, 21.72], [10.135, 9.183, 17.616], [8.719, 6.494, 22.01], [10.474, 7.908, 21.523], [3.738, 9.041, 17.588], [8.708, 1.543, 19.779], [10.471, 9.155, 23.111], [1.649, 1.442, 19.969], [3.472, 5.38, 21.723], [0.109, 6.74, 17.948], [5.298, 1.352, 19.777], [1.72, 6.494, 22.007], [0.139, 1.17, 17.726], [5.541, 0.267, 15.935], [10.421, 4.63, 19.242], [8.721, 7.863, 23.481], [8.72, 10.304, 23.539], [6.968, 2.744, 19.263], [3.558, 3.815, 15.875], [5.265, 6.676, 19.854], [10.472, 2.655, 21.53], [8.788, 0.114, 18.071], [10.403, 8.111, 19.427], [3.42, 2.331, 19.353], [1.73, 9.128, 19.24], [5.222, 1.244, 22.009], [3.472, 7.907, 21.525], [1.72, 5.053, 23.535], [5.22, 5.054, 23.536], [5.391, 5.477, 18.089], [1.72, 1.244, 22.011], [8.722, 2.613, 23.484], [6.92, 6.882, 17.807], [7.097, 4.696, 19.032], [8.717, 5.054, 23.538], [6.969, 5.38, 21.722], [1.763, 6.736, 19.942], [6.974, 7.908, 21.524], [1.72, 7.862, 23.478], [6.973, 0.132, 21.722], [1.722, 10.303, 23.537], [3.536, 7.956, 19.35], [10.47, 3.908, 23.114], [7.006, 9.375, 17.801], [5.208, 9.185, 19.638], [8.723, 6.753, 19.812], [8.723, 1.245, 22.013], [10.468, 5.38, 21.724], [0.3, 7.227, 15.763], [9.852, 2.698, 13.577], [5.369, 10.035, 12.172], [7.46, 8.022, 15.893], [3.337, 1.029, 17.81], [9.725, 2.216, 15.747], [3.738, 8.733, 14.949], [1.383, 5.188, 16.412], [5.744, 5.326, 16.024], [3.877, 1.748, 14.798], [3.347, 10.435, 13.532], [8.79, 6.148, 16.206], [8.069, 1.626, 12.936], [8.074, 4.439, 14.457]]}, "structure_after_r2SCAN": {"cell_angstrom": [10.5, 10.5, 29.0], "elements": "O O O O O O Si O O O O O Si Si O O Si O O Si O O Si Si O O O Si O Si Si O O O O O Si O O O Si O O Si Si Si O Si Si Si Si Si O O Si Si O O O O O Si O O Si O O O O O O O Hf O Hf Hf O Hf Hf Hf O Hf O O O O O O O Hf Hf O Hf Hf O O O O Hf O O O Hf O O O O Hf O O O O O Hf O O O Hf Hf Hf O Hf O O O Hf Hf O O O O O O O O O O Hf Hf O O O Hf O Tb O Na Tb O Na Na O O Na O O Na Na", "tags": "11011101000011110100001111110101011001101010001011111001111110011000000121112121222212212121211121221121211211122111211112222122112212222121112211111111111111", "positions_angstrom": [[9.598, 5.744, 12.337], [6.872, 0.622, 17.637], [5.738, 10.232, 6.574], [6.816, 0.827, 11.342], [3.321, 5.392, 14.515], [5.021, 2.303, 9.899], [6.43, 6.566, 7.802], [1.627, 6.264, 11.823], [1.25, 0.537, 7.687], [0.655, 1.933, 5.567], [3.642, 8.702, 7.012], [6.142, 5.999, 9.324], [5.694, 4.491, 12.169], [4.97, 6.561, 10.306], [10.054, 1.35, 9.39], [5.419, 7.64, 11.461], [0.728, 7.141, 8.203], [2.312, 2.006, 9.612], [9.621, 7.134, 5.656], [8.644, 1.46, 8.541], [10.139, 5.967, 7.96], [3.02, 0.403, 5.894], [4.587, 4.44, 14.935], [0.789, 2.328, 12.968], [7.852, 7.884, 12.227], [8.847, 2.406, 17.922], [10.386, 8.207, 12.206], [2.182, 4.175, 14.913], [0.461, 9.756, 5.461], [6.43, 7.258, 12.694], [0.999, 1.764, 8.724], [4.594, 5.232, 11.203], [2.16, 6.698, 7.551], [0.876, 7.514, 9.756], [6.675, 5.654, 12.761], [4.944, 6.432, 7.088], [1.363, 0.512, 6.07], [7.641, 2.435, 9.344], [9.097, 7.296, 14.44], [7.773, 0.113, 8.315], [3.776, 1.298, 9.741], [8.379, 9.39, 6.145], [0.782, 3.634, 11.921], [7.14, 9.61, 7.202], [4.124, 10.233, 6.951], [3.674, 7.267, 7.723], [5.136, 3.804, 13.534], [10.28, 2.947, 6.551], [1.174, 7.752, 11.31], [9.227, 7.274, 12.826], [2.61, -0.108, 12.214], [6.946, 0.367, 15.927], [0.922, 5.122, 14.065], [0.056, 8.493, 7.608], [9.87, 8.713, 6.155], [6.55, 2.136, 10.52], [1.37, 0.964, 12.271], [2.199, 8.942, 11.558], [6.678, 3.464, 11.478], [1.676, 8.294, 15.845], [1.907, 2.766, 14.108], [9.252, 5.818, 6.604], [8.962, 2.128, 7.089], [5.977, 7.724, 14.141], [0.625, 5.148, 12.461], [9.746, 4.379, 5.96], [3.961, 7.389, 9.318], [6.796, 8.162, 7.865], [7.65, 5.815, 7.01], [4.055, 0.388, 8.445], [0.745, 3.134, 7.867], [3.686, 0.41, 11.079], [5.288, 5.589, 21.953], [2.066, 2.631, 18.516], [5.212, 9.597, 17.956], [8.834, 4.505, 18.08], [5.287, 1.705, 23.426], [7.075, 7.26, 19.405], [3.537, 3.001, 23.056], [1.768, 9.302, 17.467], [1.788, 1.705, 23.429], [7.038, 8.252, 23.054], [10.538, -0.778, 21.668], [7.037, 1.751, 21.472], [7.012, 1.609, 14.966], [5.29, 6.957, 23.424], [5.287, 9.397, 23.478], [8.38, -0.443, 15.957], [3.535, 1.75, 21.472], [1.678, 4.548, 18.279], [3.537, 8.251, 23.054], [8.77, 8.445, 19.613], [7.035, 3.001, 23.056], [0.102, 1.743, 19.218], [3.538, 5.457, 18.004], [4.951, 2.763, 18.618], [3.537, -0.777, 21.665], [10.208, 8.322, 17.547], [8.785, 5.587, 21.954], [10.541, 7.002, 21.468], [3.772, 8.206, 17.565], [8.778, 0.633, 19.725], [10.538, 8.249, 23.055], [1.726, 0.562, 19.905], [3.538, 4.474, 21.667], [0.1, 5.877, 17.917], [5.344, 0.472, 19.73], [1.787, 5.587, 21.952], [0.21, 0.33, 17.676], [5.571, -0.521, 15.914], [10.476, 3.737, 19.156], [8.788, 6.956, 23.425], [8.787, 9.398, 23.483], [7.047, 1.861, 19.223], [3.658, 3.372, 15.718], [5.296, 5.765, 19.805], [10.538, 1.749, 21.474], [8.858, -0.745, 17.949], [10.45, 7.242, 19.386], [3.488, 1.479, 19.292], [1.773, 8.244, 19.196], [5.288, 0.338, 21.954], [3.538, 7.0, 21.47], [1.787, 4.147, 23.48], [5.287, 4.147, 23.481], [5.416, 4.632, 18.08], [1.787, 0.337, 21.956], [8.789, 1.706, 23.429], [7.027, 5.957, 17.868], [7.12, 3.805, 19.008], [8.784, 4.147, 23.482], [7.036, 4.473, 21.667], [1.813, 5.829, 19.881], [7.041, 7.002, 21.469], [1.787, 6.956, 23.423], [7.04, -0.775, 21.666], [1.788, 9.396, 23.482], [3.57, 7.093, 19.297], [10.536, 3.001, 23.058], [7.08, 8.48, 17.669], [5.29, 8.288, 19.573], [8.792, 5.864, 19.8], [8.789, 0.338, 21.957], [10.535, 4.473, 21.668], [0.256, 6.556, 15.78], [9.863, 2.129, 13.628], [5.399, 9.974, 12.231], [7.262, 6.886, 15.834], [3.411, 0.203, 17.744], [9.734, 1.548, 15.784], [3.77, 8.313, 14.8], [1.374, 4.488, 16.296], [5.71, 5.051, 15.925], [4.102, 1.252, 14.958], [3.429, 10.186, 13.545], [8.782, 5.182, 16.158], [8.349, 0.657, 12.919], [8.087, 3.555, 14.155]]}, "notes_on_the_results": {"known_limit": "Where our DFT code holds a lanthanide's 4f shell in the core, it uses pslibrary's PAW files with an added f projector. That projector was set by agreement with VASP, so a repeat in VASP isn't wholly independent. "}, "run_times": ["melt and quench of 2 cells with the learned potential PET-MAD, 64 runs (158 atoms): 2,491 to 6,196 s each on 4 vCPUs (AMD EPYC, Intel Xeon).", "r²SCAN relaxation in our DFT code, 127 runs (158 atoms): 100 to 1,220 s each on 16 vCPUs (AMD EPYC, Intel Xeon).", "HSE06 single point in our DFT code, 4 runs (158 atoms): 748 to 918 s each on 16 vCPUs (Intel Xeon)."]}